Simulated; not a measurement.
{"formula": "KAlSiO4", "space_group": "P6_3", "property": "spin–orbit splittings at the band edges", "method": {"name": "r²SCAN with spin–orbit coupling", "program": "dft", "known_error": "In our tests on 11 semiconductors with no atom heavier than tellurium, r²SCAN's split-off energies were typically 5% under the measured ones (in Carrier and Wei, arXiv:cond-mat/0403409), while its gaps are usually too narrow, and its spin splittings have had only one test against measurement (Sakano et al., arXiv:1205.3005)."}, "notes": ["The bands, and so the gap, were made self-consistent with spin–orbit coupling, with no atom moved.", "Coordinates of k are in the reciprocal axes of the conventional cell.", "The remaining notes are on the crystal's structure and ground state.", "The gap in r²SCAN is typically 20 to 30% too narrow, by our tests."], "values": {"r²SCAN_gap_without_the_coupling_eV": 5.23, "r²SCAN_gap_with_the_coupling_eV": 5.22, "valence_top_at": "near k = (0, 0, 0.25)", "conduction_bottom_at": "Γ", "valence_spin_splitting_meV": 12, "conduction_spin_splitting_meV": 0, "conduction_spin_splitting_coefficient_α_eV_Å": "under 0.05"}, "structure": {"cell": {"a": 5.147, "c": 8.777}, "sites": [["K", "2a", 0, 0, 0], ["Al", "2b", "1/3", "2/3", 0.1929], ["Si", "2b", "1/3", "2/3", 0.8108], ["O", "2b", "1/3", "2/3", 0.9951], ["O", "6c", 0.0149, 0.6239, 0.7527]], "relaxed_in": "r²SCAN", "starting_structure": "a calculated one from the Materials Project"}, "ground_state": {"method": "r²SCAN", "program": "dft", "energy_above_hull_meV_per_atom": 0, "magnetic_order": "none"}, "notes_on_the_results": {"notes": ["Without the coupling, neither edge is a threefold level that lies clear of the other bands, so no split-off energy is given.", "Spins at the valence edge: the band's two branches lie 12 meV apart. The edge lies 0.179 Å⁻¹ from Γ, where time reversal makes them meet, and 108 meV higher than the band there. That is more than the splitting, so the edge has been moved by something else, and no linear coefficient describes it.", "Spins at the conduction edge: the band's two branches lie within 1 meV of each other. Near Γ they have no splitting that is linear in k, or one with a coefficient under 0.05 eV Å."]}, "run_times": {"this_property": ["r²SCAN+SOC single point with band energies (14 atoms, 75 k-points, with a search for the band edges over many further k-points): 20 s on 16 vCPUs (AMD EPYC)."]}}